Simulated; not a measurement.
{"formula": "CuMgPtO4", "space_group": "Imma", "property": "orbital make-up of the electronic states", "method": {"name": "r²SCAN+U (U = 3 eV on Cu), with Löwdin's projections of the states", "program": "our DFT code", "known_error": "In our tests on eleven compounds of Cr to Ni, VASP's U, which acts on other orbitals than our DFT code's, gave the d states 1 to 9 points more of the valence edge, in one made the lowest empty state another band's, and moved the d states' centre up by up to 0.4 eV and the anion's p down by up to 0.6 in the five where those were compared, while another choice of orbitals often changes a share by 10 to 60% of itself."}, "notes": ["Our DFT code projects the states on free atoms' orbitals, made orthogonal by Löwdin's method, and our own script averages over energy, so counts and shares are approximate.", "A shell's centre is the mean energy of the middle 80% of its filled states, over all its element's atoms, and its marks are the means around their 10% and 90% points. Its count includes its share of the bonds, so a formally empty shell has one too.", "What a shell has below the lowest energy that is counted, as in the 2s bands of N, O and F, is left out, so its count can be short.", "Energies are from the valence-band top, and states are counted down to −12 eV. A shell may have gaps between its marks, so its centre is a mean and needn't be a level. Weight in a distant band can pull a mark far out, and the centre too.", "The U lowers the filled states of the shell that it acts on and raises the empty ones, so these figures depend on its size.", "The shares of the highest filled and the lowest empty state are means over any states that are degenerate with them. Those within 0.3 eV can differ, since a flatter band nearby can outweigh that state.", "The rest of the states lies in shells that aren't named, such as most elements' outer s, or in no orbital, as between the atoms. Most metals' empty p shells aren't projected on, so their neighbours' counts and shares take in part of that weight.", "These states are calculated without spin–orbit coupling, which would split Pt 5d.", "The remaining notes are on the crystal's structure and ground state.", "In our tests on ten oxides and oxychlorides of divalent Cu, the gap in r²SCAN with a U missed measured ones by 0.4 eV on average, and was from 1.0 too narrow to 0.4 too wide.", "r²SCAN+U can choose the wrong magnetic order, or give one to a crystal that really has none.", "Where Cu is beyond divalent, the gap and the moments can be false: r²SCAN with a U gave both to LaCuO₃, whose films are paramagnetic metals (Wang et al., arXiv:2504.07369, 2025)."], "caution": "The crystal's structure or ground state is in some doubt; see the notes after the results.", "values": {"filled_shells": {"Cu 3d": {"electrons_per_atom": 9.2, "centre_eV": -3.53, "lower_mark_eV": -5.9, "upper_mark_eV": -1.6}, "Pt 5d": {"electrons_per_atom": 7.6, "centre_eV": -3.83, "lower_mark_eV": -6.9, "upper_mark_eV": -0.7}, "O 2p": {"electrons_per_atom": 5.1, "centre_eV": -3.82, "lower_mark_eV": -6.6, "upper_mark_eV": -1.0}}, "shares_within_0.3_eV_of_the_valence_band_top_percent": {"O 2p": 58, "Pt 5d": 30, "Cu 3d": 9, "the rest": 3}, "shares_within_0.3_eV_of_the_conduction_band_bottom_percent": {"Cu 3d": 53, "O 2p": 28, "Pt 5d": 10, "the rest": 9}, "shares_of_the_highest_filled_state_percent": {"O 2p": 54, "Pt 5d": 44, "the rest": 2}, "shares_of_the_lowest_empty_state_percent": {"Cu 3d": 31, "Pt 5d": 28, "O 2p": 25, "the rest": 16}}, "structure": {"cell": {"a": 5.786, "b": 6.085, "c": 8.923}, "sites": [["Cu", "4c", 0.25, 0.25, 0.25], ["Mg", "4e", 0, 0.25, 0.6569], ["Pt", "4a", 0, 0, 0], ["O", "8h", 0, 0.0302, 0.226], ["O", "8i", 0.2272, 0.25, 0.9779]], "relaxed_in": "r²SCAN+U (U = 3 eV on Cu)", "starting_structure": "a calculated one from the Alexandria database"}, "ground_state": {"method": "r²SCAN+U", "program": "our DFT code", "energy_above_hull_meV_per_atom": 30, "magnetic_order": "antiferromagnetic"}, "notes_on_the_results": {"notes": ["The remaining notes are on the crystal's structure and ground state.", "The electrons with a U may settle in several states, and this is the lowest that a search found in this cell."]}, "run_times": {"this_property": ["Our DFT code, r²SCAN+U single point with density of states (28 atoms, 48 k-points, 567-point k-mesh for the density of states, spin-polarised): 5.0 min on 16 vCPUs (AMD EPYC)."]}}